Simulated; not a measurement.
{"formula": "Cu2MgIn2S5", "space_group": "Cm", "property": "electronic permittivity and Born charges", "method": {"name": "HSE06 perturbation theory, with the ions held, on the structure from r²SCAN", "program": "dft", "known_error": "In our tests of HSE06 on 19 crystals without moments, the electronic permittivity was typically 2% from the measured one, and at worst 35% too low."}, "notes": ["The structure's stability wasn't tested in HSE06.", "The remaining notes are on the crystal's structure and ground state.", "r²SCAN puts Cu's and Ag's filled d levels too high, so such a compound's gap is typically 0.6 to 1.1 eV too narrow, and can close."], "caution": "Some of these results are doubtful; see the notes after them.", "values": {"electronic_permittivity": null, "refractive_index": null, "principal_refractive_indices": null, "birefringence": null, "reflectance_below_the_gap": null, "electronic_polarisability_Å3_per_formula_unit": null, "electronic_permittivity_tensor": null, "born_charges_e": null}, "structure": {"cell": {"a": 20.493, "b": 3.955, "c": 5.513, "beta": 105.53}, "sites": [["Cu", "2a", 0, 0, 0], ["Cu", "2a", 0.1956, 0, 0.1993], ["Mg", "2a", 0.4039, 0, 0.4137], ["In", "2a", 0.596, 0, 0.6058], ["In", "2a", 0.7974, 0, 0.8161], ["S", "2a", 0.0983, 0, 0.3319], ["S", "2a", 0.2946, 0, 0.5332], ["S", "2a", 0.4984, 0, 0.7833], ["S", "2a", 0.6975, 0, 0.9841], ["S", "2a", 0.904, 0, 0.1547]], "relaxed_in": "r²SCAN", "starting_structure": "a calculated one, made by putting other elements into a structure from the Materials Project or the Crystallography Open Database and relaxing it with the learned potential PET-OMat"}, "ground_state": {"method": "r²SCAN", "program": "dft", "energy_above_hull_meV_per_atom": 23, "magnetic_order": "none"}, "notes_on_the_results": {"notes": ["The numbers that follow are only as calculated, and are too unsure to count as results. The response to a field didn't converge with the k-points of our usual mesh, and no finer one was run.", "Electronic permittivity ε∞, with the ions held: 5.74 along b, and from 5.78 to 5.91 in the plane of a and c, with a mean of 5.81. Well below the gap and above the vibrations, the mean gives a refractive index of 2.411, and the birefringence is 0.034.", "Born charges in e, as means over directions, with their range over an element's sites: Cu +0.82 to +0.85, Mg +2.00, In +2.82 to +2.84, S −2.00 to −1.80.", "Where the gap without exact exchange is narrow or closed, as it is here, HSE06's electronic permittivity can be far off."]}, "run_times": {"this_property": ["HSE06 single point (10 atoms, 40 k-points): 21 s on 16 vCPUs (AMD EPYC).", "HSE06 DFPT permittivity and Born charges with their ground state (10 atoms, 40 k-points): 2.2 h on 16 vCPUs (AMD EPYC).", "Together these used 36 vCPU-hours."]}}